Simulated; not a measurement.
{"formula": "CoRhIO6", "space_group": "P-31c", "property": "band gap", "method": {"name": "HSE06, without phonons or spin–orbit coupling, but for the values that name the coupling", "program": "dft", "known_error": "In our tests on 44 magnetic insulators of 3d metals, HSE06 missed the measured gap, mostly an edge of absorption, by 0.7 eV on average, and was usually too wide."}, "notes": ["HSE06's band edges were sought on its k-mesh, at points where the ground state's bands lie at or near their edges, and where its own levels pointed to a narrower gap. So a place that symmetry doesn't fix is usually taken from those bands, and is only rough.", "Excitations within a partly filled d shell can absorb light far below this gap.", "That is with the moments along c, and is only an estimate, since a magnet's band edges may be other states in the two methods.", "Coordinates of k are in the reciprocal axes of the conventional cell.", "The remaining notes are on the crystal's structure and ground state.", "r²SCAN can choose the wrong magnetic order, or give one to a crystal that really has none."], "values": {"band_gap_eV": 2.52, "gap_type": "indirect", "valence_top_at": "near k = (0.53, −0.14, 0.25)", "conduction_bottom_at": "Γ", "least_direct_gap_eV": 2.89, "least_direct_gap_at": "Γ", "band_gap_with_spin_orbit_eV": 2.52}, "structure": {"cell": {"a": 5.1, "c": 8.803}, "sites": [["Co", "2b", 0, 0, 0], ["Rh", "2c", "1/3", "2/3", 0.25], ["I", "2d", "2/3", "1/3", 0.25], ["O", "12i", 0.0137, 0.3548, 0.6308]], "relaxed_in": "r²SCAN", "starting_structure": "a calculated one from the Alexandria database"}, "ground_state": {"method": "r²SCAN", "program": "dft", "energy_above_hull_meV_per_atom": 109, "band_gap_eV": 1.12, "band_gap_with_spin_orbit_eV": 1.13, "magnetic_order": "antiferromagnetic"}, "notes_on_the_results": {"notes": ["Spin–orbit coupling doesn't change the gap in r²SCAN on this structure, and so is taken not to change HSE06's."]}, "run_times": {"this_property": ["HSE06 single point with band energies (18 atoms, 48 k-points, bands at 4 k-points, spin-polarised): 82 s on 16 vCPUs (Intel Xeon)."]}}